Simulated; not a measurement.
{"formula": "SiC", "space_group": "P6_3mc", "property": "Bader charges", "method": {"name": "r²SCAN, with Bader's analysis of the density", "program": "our DFT code", "known_error": "In our tests on over 100 crystals, our DFT code's and VASP's mean charges of an element differed by 0.01 e in the median, and by about 0.3 e at most, in perchlorates, where our DFT code's match a calculation with all the electrons."}, "notes": ["A Bader charge is not an oxidation state: in a salt it's usually smaller, and in an alloy it also counts how the atoms share the space.", "Our own script averages the atoms' charges, and gives any maximum of the density on a bond between two like atoms of a non-metal or metalloid to those atoms.", "The remaining notes are on the crystal's structure and ground state.", "The gap in r²SCAN is typically 20 to 30% too narrow, by our tests."], "caution": "The crystal's structure or ground state is in some doubt; see the notes after the results.", "structure": {"cell": {"a": 3.079, "c": 20.137}, "sites": [["Si", "2a", 0, 0, 0], ["Si", "2b", "1/3", "2/3", 0.1249], ["Si", "2b", "1/3", "2/3", 0.3751], ["Si", "2b", "1/3", "2/3", 0.75], ["C", "2a", 0, 0, 0.0938], ["C", "2b", "1/3", "2/3", 0.2186], ["C", "2b", "1/3", "2/3", 0.4688], ["C", "2b", "1/3", "2/3", 0.844]], "relaxed_in": "r²SCAN", "starting_structure": "a measured one from the Crystallography Open Database"}, "values": {"mean_charges_e": {"Si": 2.88, "C": -2.88}, "mean_basin_volumes_Å3": {"Si": 4.3, "C": 16.4}}, "ground_state": {"method": "r²SCAN", "program": "our DFT code", "energy_above_hull_meV_per_atom": 0, "magnetic_order": "none"}, "notes_on_the_results": {"notes": ["The remaining notes are on the crystal's structure and ground state.", "One structure of this formula that might lie lower, SiC (a second form in space group R3m, with 98 atoms in its primitive cell), went uncalculated, so the energy above the hull may be too low."]}, "run_times": {"this_property": ["Our DFT code, r²SCAN single point with Bader charges (16 atoms, 288 k-points): 29 s on 4 vCPUs (AMD EPYC)."]}}